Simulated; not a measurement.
{"material": "amorphous La₀.₆Al₀.₄O₁.₅ on monolayer MoS₂", "family": "amorphous insulators on monolayer channels", "design": {"channel": "MoS2", "host": "La", "guest": "Al", "share": 0.4, "nitrogen": 0}, "what": "band alignment of amorphous La₀.₆Al₀.₄O₁.₅ and monolayer MoS₂, as the mean of 16 stacks", "method": "A stack is periodic, with one perfect trigonal prismatic sheet of 12 formula units between the two faces of a film of the insulator. The film was melted and quenched alone by the learned potential PET-MAD, with every mass set to 25 u, and four hydrogens on each face, which extra anions balance (two H₂O in an oxide). Restraints kept it within 21 Å, the anions apart, and each hydrogen on an anion near its face. That potential, with D3's dispersion, laid the sheet on the film and set the stack's height. Then r²SCAN+rVV10 relaxed its atoms for up to about eight steps at Γ, and r²SCAN at one other k-point lined up the sheet and the film's middle by the potentials at their atoms. The insulator's edges are medians over 6 cells of the glass alone, which PET-MAD quenched and r²SCAN relaxed. They are from PBE0 with 1/ε∞ of exact exchange, in one snapshot of PET-MAD's zero-point and 300 K vibrations. The sheet is cut from the 2H crystal, as r²SCAN+rVV10 relaxes that. Its edges are the free sheet's in HSE06, each moved as spin–orbit coupling moves r²SCAN's. The code is our DFT code, but for the crystal, the spin–orbit shifts and the glass's ε∞, which are VASP's. The optical permittivity is from r²SCAN in VASP.", "check_against_measurements": {"summary": "This method failed its check, against 20 barriers for holes by photoemission on MoS₂ and WS₂ of one or more layers. A change of insulator was 1.31 eV off (root mean square), where 0.5 was allowed and predicting no change gives 1.28. The values were 1.0 eV off, and the worst, one each of TiO₂ and ZnO, 2.5 eV. Three changes of channel on silica were 0.95 eV off, against 0.57. Six conduction edges by internal photoemission were from 0.4 eV too low to 1.4 eV too high. These figures are from before hydrogen was tethered to the anions in the melt. The channel's gap, which the barrier for electrons subtracts, is unchecked, as are the density, the permittivity and the bonds.", "properties": {}}, "caveats": ["The barriers rest on the dipoles of the film's faces, which the potential and the assumed amount of hydrogen set, and the standard errors leave that out. The potential feels no long-range field, and nothing keeps a film unpolarised. So a stack's barriers are for the film's middle, between faces whose own can differ by 2 eV. An insulator that is grown on a sheet may meet it quite differently, and its screening of the sheet's gap isn't included.", "A stack has a gap if r²SCAN gives it over 0.3 eV at its one k-point. The others are averaged in, and the mean is unsound if they are the majority.", "By our own rule, a cell is partly crystallised if its cations' strongest Bragg peak is over half a perfect crystal's. Glassy ones have 0.15 to 0.4 of it, and some lie between.", "The hybrid's gaps of these glasses can miss those of real films by about 2 eV either way. Silica's is 9.9 eV against a measured 8.9 (Afanas'ev and Stesmans, 2000).", "The quick quench leaves defects in some films, such as molecules of water, or silicon with under four anions."], "percent_of_stacks_with_a_gap": 100.0, "channel_gap_ev": 2.088, "values": {"electron_barrier_ev": 3.421, "hole_barrier_ev": 0.458, "insulator_gap_ev": 5.968, "density_g_cm3": 5.11, "optical_permittivity": 3.589}, "standard_errors_of_sampling": {"electron_barrier_ev": 0.08, "hole_barrier_ev": 0.079, "insulator_gap_ev": 0.063, "density_g_cm3": 0.045, "optical_permittivity": 0.035}, "standard_deviation_between_stacks_ev": 0.266, "with_the_glass_edges_from": {"r2scan": {"electron_barrier_ev": 2.795, "hole_barrier_ev": -0.727}, "hse06": {"electron_barrier_ev": 3.111, "hole_barrier_ev": -0.019}, "dielectric_dependent_pbe0_at_rest": {"electron_barrier_ev": 3.546, "hole_barrier_ev": 0.526}}, "partly_crystallised_but_counted_with_the_rest": {"stacks": "0 of 16", "cells_of_the_glass": "0 of 6"}, "estimate_for_four_sheets": {"how": "No such stack was calculated. Four free sheets' edges are placed by the potentials at their outermost sheet's atoms, in the monolayer's line-up. They are from a 6×6 k-mesh, which can widen the gap by about 0.1 eV.", "electron_barrier_ev": 3.429, "hole_barrier_ev": 0.998, "channel_gap_ev": 1.541}, "definitions": "The barrier for holes is the channel's valence edge less the insulator's, and that for electrons is the insulator's conduction edge less the channel's. By our own rule, the glass's valence edge passes over one filled level for every 20 anions, which in oxides usually puts it 0.2 to 0.7 eV under the highest, and with nitrogen can put it further. Its conduction edge passes over up to as many empty levels that are spread over fewer than ten atoms.", "run_times": ["r²SCAN and HSE06 on the channel in our DFT code, 2 runs (3 to 12 atoms): 8 to 30 s each on 16 vCPUs (AMD EPYC, Intel Xeon).", "melt, quench and vibrations of the glass with PET-MAD, 6 runs (100 atoms): 806 to 864 s each on 4 vCPUs (Intel Xeon).", "r²SCAN relaxation of the glass in our DFT code, 6 runs (100 atoms): 93 to 363 s each on 16 vCPUs (AMD EPYC, Intel Xeon).", "levels of the glass in our DFT code, once with HSE06 and twice with dielectric-dependent PBE0, 6 runs (100 atoms): 216 to 385 s each on 16 vCPUs (AMD EPYC).", "melt and quench of the film with PET-MAD, 16 runs (122 atoms): 1,519 to 2,433 s each on 4 vCPUs (AMD EPYC).", "relaxation of the sheet on the film with PET-MAD and D3, 16 runs (158 atoms): 473 to 673 s each on 4 vCPUs (AMD EPYC).", "r²SCAN+rVV10 relaxation of the stack in our DFT code, 16 runs (158 atoms): 81 to 330 s each on 16 vCPUs (AMD EPYC, Intel Xeon)."]}